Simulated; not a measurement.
{"formula": "Sr3LaV2O8", "space_group": "Amm2", "property": "magnetic ground state among collinear orders", "method": {"name": "r²SCAN+U (U = 1 eV on V)", "program": "dft", "known_error": "On oxides and halides with a U in our tests, it told rightly whether a magnet has a net moment or is an antiferromagnet in 158 of 184, missed measured ordered moments by 0.3 μB on average, and gave an order to 10 of 11 that really have none. Its competing phases and elements may have used any of our builds. Put on one zero, their energies agreed within 0.13 meV per atom in nine of ten, but about one magnetic run in fifty ended in another state."}, "notes": ["The moments are spins alone, and a site's is that within a sphere whose radius is about 0.4 of its atom's shortest bond.", "A label such as V1 counts that element's sites, in the structure's order.", "In our tests on oxides, the gap in r²SCAN with a U missed measured ones by 0.5 eV on average, and was about as often too wide as too narrow."], "caution": "Some of these results are doubtful; see the notes after them.", "structure": {"cell": {"a": 5.45, "b": 5.446, "c": 12.6}, "sites": [["Sr", "2a", 0, 0, 0.0011], ["Sr", "2a", 0, 0, 0.288], ["Sr", "2b", 0.5, 0, 0.5], ["La", "2b", 0.5, 0, 0.7873], ["V", "2a", 0, 0, 0.6396], ["V", "2b", 0.5, 0, 0.1441], ["O", "2a", 0, 0, 0.4891], ["O", "2a", 0, 0, 0.8035], ["O", "2b", 0.5, 0, 0.3083], ["O", "2b", 0.5, 0, 0.9719], ["O", "8f", 0.2516, 0.2475, 0.6458]], "relaxed_in": "r²SCAN+U (U = 1 eV on V)", "starting_structure": "a guess, made by putting other elements into another crystal's structure, and relaxing or resizing it with learned potentials"}, "values": {"magnetic_order": "antiferromagnetic", "kind_of_order_is_decided_in_this_method": false, "net_moment_μB_per_formula_unit": 0.0, "site_moments_μB": {"V1": [0.94, -0.94], "V2": [1.33, -1.33]}, "list_of_orders": [{"order": "the ground state's order (spins opposed in none of the V1–V2 pairs at 3.85 Å, none of the V1–V1 pairs at 5.45 Å and all of the V1–V2 pairs at 6.81 Å)", "energy_meV_per_magnetic_atom": -0.8}, {"order": "parallel spins", "energy_meV_per_magnetic_atom": 0}, {"order": "spins opposed in 1/4 of the V1–V2 pairs at 3.85 Å, half of the V1–V1 pairs at 5.45 Å and 3/4 of the V1–V2 pairs at 6.81 Å", "energy_meV_per_magnetic_atom": 10.8}, {"order": "spins opposed in all of the V1–V2 pairs at 3.85 Å, none of the V1–V1 pairs at 5.45 Å and none of the V1–V2 pairs at 6.81 Å", "energy_meV_per_magnetic_atom": 76}]}, "ground_state": {"method": "r²SCAN+U", "program": "dft", "energy_above_hull_meV_per_atom": 0}, "notes_on_the_results": {"notes": ["By their coarse meshes of k-points, the list's energies can be several meV off.", "The magnetic order is undecided, since the lowest states are too close to rank with confidence. One of them has a net moment of 3.0 μB per formula unit, and the values are for another. Spins are parallel out to 5.45 Å, and opposed in all of the V1–V2 pairs at 6.81 Å and in all of the V1–V1 pairs at 6.86 Å. The spins form alternating (001) layers, 6.3 Å apart. The pairs that O bridges at over 140° are V–O–V at 3.85 Å (177°), all parallel.", "This is the lowest state found from 11 collinear starts. The list's distances and energies, per V, are from rougher runs with fewer k-points, on the structure relaxed from parallel spins. With the full k-points, and relaxed only where that promised a gain, this state lies 0.8 meV per V below parallel spins. Relaxing this order promised next to no gain, so its structure is the one to which the parallel start relaxed. The gap depends on the order: in r²SCAN+U and on the same k-points, another state, with a net moment of 3.0 μB per formula unit, has a gap that is 0.17 eV narrower. The list leaves out further states, from +21 up.", "The electrons with a U may settle in several states, and this is the lowest that a search found in this cell."]}}